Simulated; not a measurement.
{"formula": "InVF6", "space_group": "P-31c", "property": "orbital make-up of the electronic states", "method": {"name": "r²SCAN+U (U = 1 eV on V), with Löwdin's projections of the states", "program": "our DFT code", "known_error": "In our tests on eleven compounds of Cr to Ni, VASP's U, which acts on other orbitals than our DFT code's, gave the d states 1 to 9 points more of the valence edge, in one made the lowest empty state another band's, and moved the d states' centre up by up to 0.4 eV and the anion's p down by up to 0.6 in the five where those were compared, while another choice of orbitals often changes a share by 10 to 60% of itself."}, "notes": ["Our DFT code projects the states on free atoms' orbitals, made orthogonal by Löwdin's method, and our own script averages over energy, so counts and shares are approximate.", "A shell's centre is the mean energy of the middle 80% of its filled states, over all its element's atoms, and its marks are the means around their 10% and 90% points. Its count includes its share of the bonds, so a formally empty shell has one too.", "What a shell has below the lowest energy that is counted, as in the 2s bands of N, O and F, is left out, so its count can be short.", "Energies are from the valence-band top, and states are counted down to −12 eV, or −17 for In 5s. A shell may have gaps between its marks, so its centre is a mean and needn't be a level. Weight in a distant band can pull a mark far out, and the centre too.", "The U lowers the filled states of the shell that it acts on and raises the empty ones, so these figures depend on its size.", "The shares of the highest filled and the lowest empty state are means over any states that are degenerate with them. Those within 0.3 eV can differ, since a flatter band nearby can outweigh that state.", "The rest of the states lies in shells that aren't named, such as most elements' outer s, or in no orbital, as between the atoms. Most metals' empty p shells aren't projected on, so their neighbours' counts and shares take in part of that weight.", "These states are calculated without spin–orbit coupling, which would split In 5p.", "The remaining notes are on the crystal's structure and ground state.", "In our tests on five chlorides and bromides, the gap in r²SCAN with a U was up to 1.5 eV too narrow. We have tested no fluoride, whose gap may be several eV too narrow.", "r²SCAN+U can choose the wrong magnetic order, or give one to a crystal that really has none."], "caution": "The crystal's structure or ground state is in some doubt; see the notes after the results.", "values": {"filled_shells": {"In 5s": {"electrons_per_atom": 0.4, "centre_eV": -7.47, "lower_mark_eV": -7.6, "upper_mark_eV": -5.9}, "In 5p": {"electrons_per_atom": 0.5, "centre_eV": -5.8, "lower_mark_eV": -6.5, "upper_mark_eV": -4.2}, "V 3d": {"electrons_per_atom": 2.9, "centre_eV": -2.23, "lower_mark_eV": -6.0, "upper_mark_eV": 0.0}, "F 2p": {"electrons_per_atom": 5.6, "centre_eV": -4.59, "lower_mark_eV": -6.4, "upper_mark_eV": -3.5}}, "shares_within_0.3_eV_of_the_valence_band_top_percent": {"V 3d": 81, "F 2p": 17, "In 5s": 1, "In 5p": 1, "the rest": 1}, "shares_within_0.3_eV_of_the_conduction_band_bottom_percent": {"V 3d": 88, "F 2p": 10, "the rest": 1}, "shares_of_the_highest_filled_state_percent": {"V 3d": 80, "F 2p": 19, "the rest": 2}, "shares_of_the_lowest_empty_state_percent": {"V 3d": 88, "F 2p": 9, "In 5p": 1, "the rest": 2}, "other_spins_edge_below_the_valence_band_top_eV": 3.35, "other_spins_edge_above_the_conduction_band_bottom_eV": 1.22, "top_and_bottom_have_opposite_spins": false}, "structure": {"cell": {"a": 5.061, "c": 9.472}, "sites": [["In", "2c", "1/3", "2/3", 0.25], ["V", "2b", 0, 0, 0], ["F", "12i", 0.0181, 0.3201, 0.1202]], "relaxed_in": "r²SCAN+U (U = 1 eV on V)", "starting_structure": "a calculated one from the Alexandria database"}, "ground_state": {"method": "r²SCAN+U", "program": "our DFT code", "energy_above_hull_meV_per_atom": 7, "magnetic_order": "ferromagnetic", "kind_of_order_is_decided_in_this_method": false}, "notes_on_the_results": {"notes": ["The remaining notes are on the crystal's structure and ground state.", "The magnetic order is undecided, since the lowest states are too close to rank with confidence.", "The electrons with a U may settle in several states, and this is the lowest that a search found in this cell."]}, "run_times": {"this_property": ["Our DFT code, r²SCAN+U single point with density of states (16 atoms, 108 k-points, 1,014-point k-mesh for the density of states, spin-polarised): 28 s on 16 vCPUs (AMD EPYC)."]}}